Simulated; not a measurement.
{"formula": "Ca2Pt4Si3Sb", "space_group": "P-4m2", "property": "plasma frequency and Fermi velocity", "method": {"name": "r²SCAN", "program": "The DFT code and BoltzTraP2 26.3.1", "known_error": "In our tests on 28 metals, its plasma frequencies missed the measured ones by 13% in the median and were mostly too high, most of all in the magnets Fe and FeSn, at 1.7 and 2.6 times the measured."}, "notes": ["BoltzTraP2 interpolated the bands from 680 irreducible k-points. The sums over the Fermi surface are at 300 K, without spin–orbit coupling. The plasma frequency is Drude's, unscreened. All electrons are taken to have one mean free path λ, which isn't calculated. Correlations that make electrons heavier are left out."], "structure": {"cell": {"a": 4.306, "c": 10.087}, "sites": [["Ca", "2g", 0, 0.5, 0.2414], ["Pt", "1a", 0, 0, 0], ["Pt", "1b", 0.5, 0.5, 0], ["Pt", "2g", 0, 0.5, 0.6454], ["Si", "1c", 0.5, 0.5, 0.5], ["Si", "2g", 0, 0.5, 0.8809], ["Sb", "1d", 0, 0, 0.5]], "relaxed_in": "r²SCAN", "starting_structure": "a calculated one from the Alexandria database"}, "values": {"plasma_frequency_eV": 4.66, "rms_fermi_velocity_1e5_m_per_s": 6.35, "resistivity_times_mean_free_path_1e-16_ohm_m2": 14.9, "lowest_plasma_frequency_eV": 1.75, "highest_plasma_frequency_eV": 5.57, "resistivity_times_mean_free_path_along_best_axis_1e-16_ohm_m2": 10.4, "resistivity_times_mean_free_path_along_worst_axis_1e-16_ohm_m2": 95.6}, "ground_state": {"method": "r²SCAN", "program": "dft", "energy_above_hull_meV_per_atom": 87, "magnetic_order": "none"}, "notes_on_the_results": {"notes": ["The plasma frequency is 5.57 eV in the ab plane and 1.75 along c, with a root mean square of 4.66. On their own k-mesh, these sums have 0.39 states per eV and atom at the Fermi level.", "The resistivity times λ is 10.4 × 10⁻¹⁶ Ω m² in the ab plane and 95.6 along c, with a harmonic mean of 14.9."]}, "run_times": {"this_property": ["r²SCAN single point with band energies (10 atoms, 256 k-points, bands at 50 k-points): 18 s on 4 vCPUs (AMD EPYC).", "r²SCAN single point with band energies, 6 runs (10 atoms, 256 k-points): from 11 s (bands at 126 k-points) to 27 s (bands at 320 k-points) on 16 vCPUs (AMD EPYC), summing to 2.1 min.", "BoltzTraP2, band interpolation and Boltzmann transport, 4 runs (10 atoms, 7 bands): from 9 s (50 irreducible k-points) to 24 s (126 irreducible k-points) on 4 vCPUs, summing to 54 s.", "Together these used 39 vCPU-minutes."]}}